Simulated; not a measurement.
{"formula": "Na8GeAs4", "space_group": "Fd-3m", "property": "point defect", "of": {"defect": "interstitial Na"}, "method": {"name": "r²SCAN supercell at one k-point, searched from several starting structures in PBEsol, corrected for its size, and set against HSE06's band edges", "program": "VASP 6.6.1, with our DFT code for the band edges and the permittivity, and pydefect 0.10.1 for the correction"}, "notes": ["Only its likeliest places were calculated, so a lower one may have been missed. Only the nearest neighbours are listed, so longer bonds may be left out."], "caution": "Some of these results are doubtful; see the notes after them.", "values": {"host_band_gap_eV": 0.71, "stable_charges": [1, 0], "further_charges_may_be_stable": true, "transition_levels": [{"charges": "+1/0", "above_valence_band_eV": null, "below_conduction_band_eV": null}], "formation_energy_with_fermi_level_at_valence_band_top_eV": {"+1": -0.21, "0": null}, "formation_energy_with_fermi_level_in_mid_gap_eV": 0.14, "growth_for_these_energies": {"favours_the_defect": "most", "chemical_potentials_from_elements_at_0_K_eV": {"Na": -0.43}, "in_equilibrium_with": ["elemental Ge", "solid Na₃As from the Materials Project"]}, "opposite_growth": {"chemical_potentials_from_elements_at_0_K_eV": {"Na": -0.68}, "in_equilibrium_with": ["solid Na₅GeAs₃ from the Materials Project", "solid NaAs from the Materials Project"], "adds_to_formation_energy_eV": 0.25}, "unpaired_electrons": {"+1": 0, "0": 1}}, "structure": {"origin_choice": 2, "cell": {"a": 13.732}, "sites": [["Na", "16c", 0, 0, 0], ["Na", "48f", 0.3986, 0.125, 0.125], ["Ge", "8a", 0.125, 0.125, 0.125], ["As", "32e", 0.2304, 0.2304, 0.2304]], "relaxed_in": "r²SCAN", "starting_structure": "a guess, made by putting other elements into another crystal's structure, and relaxing or resizing it with learned potentials"}, "ground_state": {"method": "r²SCAN", "program": "our DFT code", "energy_above_hull_meV_per_atom": 0, "magnetic_order": "none"}, "notes_on_the_results": {"notes": ["Charges from +1 to −1 were calculated, in a supercell of 52 atoms whose images lie 9.7 Å apart. There, at one mean-value k-point, away from Γ, VASP relaxed seven defect structures with PBEsol, and then, with r²SCAN, the best at each charge that the defect held. A relaxation stops, often at its first step in the second functional, once it is predicted to gain under 4 meV more in the first or 8 meV in the second, and that gain is counted. One that runs out of steps may have up to 50 meV left. The size correction (after Kumagai and Oba) uses a static permittivity of 10.3, from our DFT code's perturbation theory with r²SCAN. That functional gives this crystal a direct gap of only 0.44 eV, so the permittivity is a rough one, from a coarse k-mesh that avoids the points of high symmetry.", "Aligned by the mean electrostatic potential, HSE06's valence-band top lies 0.22 eV below r²SCAN's, and its conduction-band bottom 0.08 eV above r²SCAN's, whose gap is 0.40 eV with the supercell's settings. Unless it is said below, a deep level stays put while those edges move, so its depth changes by that edge's shift.", "It isn't known whether the defect can turn negative.", "At a charge of +1, it has 4 As at 3.12 to 3.48 Å and 6 Na at 3.22 to 3.40 Å. At a charge of 0 the defect has the localised electron. 28% of its orbital is on one Ge, with 48% in all on four As and 7% on one Na, up to 5.9 Å away. The Ge's 4 bonds to As, of 2.49 to 2.56 Å, lengthen by between 0.08 and 0.12 Å. Farther out, one Na at 5.94 Å moves most, by 0.21 Å.", "From its element at 0 K, whatever else that would form, it costs 0.43 eV less.", "These further numbers aren't settled. The distortion that traps the electron costs 0.35 eV, so that its light would peak at 0.26 eV.", "At a charge of 0 the electron is loosely trapped. In our tests such ones came out up to 1.1 eV deeper than in HSE06, so that charge's energy and levels aren't settled.", "These numbers aren't settled, and are only for information. With the Fermi level at the valence-band top, the formation energy came out at 0.40 eV at a charge of 0. A localised carrier's energy is from an orbital of the distorted cell without it, and moves with its band edge from r²SCAN to HSE06. Counted from the valence-band top, the runs put the level (+1/0) at 0.60 eV.", "With the Fermi level less than 0.21 eV above the valence-band top its energy is below zero, so it would form until it had pushed the Fermi level back.", "The remaining notes are on the crystal's structure and ground state.", "In r²SCAN, a gap as narrow as this crystal's is often half the real one, or less."], "on_the_method": {"known_error": "This sort of defect wasn't checked systematically, but donors' levels deeper than 0.1 eV were 0.4 eV from measured ones on average, and anion vacancies' 0.6 eV; formation energies were 0.5 eV off for Schottky and Frenkel pairs, nearly all in halides, and a like calculation of neutral oxygen vacancies was 0.8 eV off."}}, "run_times": {"this_property": ["Our DFT code, r²SCAN single point (26 atoms, 16 k-points): 12 s on 4 vCPUs (Intel Xeon).", "Our DFT code, HSE06 single point with band energies (26 atoms, 3×3×3 k-mesh, bands at 1 k-point): 44 s on 32 vCPUs (AMD EPYC).", "Our DFT code, r²SCAN single point with band energies (26 atoms, 3×3×3 k-mesh, bands at 4 k-points): 25 s on 4 vCPUs (Intel Xeon).", "Our DFT code, r²SCAN DFPT permittivity and Born charges with their ground state (26 atoms, 16 k-points): 5.1 min on 16 vCPUs (AMD EPYC).", "Our DFT code, r²SCAN DFPT Γ-point phonons with their ground state (26 atoms, 16 k-points): 27 min on 16 vCPUs (Intel Xeon).", "pydefect, finite-size charge corrections, 13 runs: 2 to 3 s each on 4 vCPUs (AMD EPYC), summing to 28 s.", "Its runs, timed or not, include those on the perfect crystal, and any on an element, but not those behind its hull of competing phases."]}}